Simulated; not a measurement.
{"formula": "Ir2Zn11", "space_group": "I-43m", "property": "plasma frequency and Fermi velocity", "method": {"name": "r²SCAN", "program": "The DFT code and BoltzTraP2 26.3.1", "known_error": "In our tests on 28 metals, its plasma frequencies missed the measured ones by 13% in the median and were mostly too high, most of all in the magnets Fe and FeSn, at 1.7 and 2.6 times the measured."}, "notes": ["BoltzTraP2 interpolated the bands from 72 irreducible k-points. The sums over the Fermi surface are at 300 K, without spin–orbit coupling. The plasma frequency is Drude's, unscreened. All electrons are taken to have one mean free path λ, which isn't calculated. Correlations that make electrons heavier are left out."], "values": {"plasma_frequency_eV": 4.03, "rms_fermi_velocity_1e5_m_per_s": 5.68, "resistivity_times_mean_free_path_1e-16_ohm_m2": 18.0}, "structure": {"cell": {"a": 9.019}, "sites": [["Ir", "8c", 0.1734, 0.1734, 0.1734], ["Zn", "8c", 0.3945, 0.3945, 0.3945], ["Zn", "12e", 0.3567, 0, 0], ["Zn", "24g", 0.1916, 0.1916, 0.4578]], "relaxed_in": "r²SCAN", "starting_structure": "a measured one from the Crystallography Open Database"}, "ground_state": {"method": "r²SCAN", "program": "dft", "energy_above_hull_meV_per_atom": 0, "magnetic_order": "none"}, "notes_on_the_results": {"notes": ["On their own k-mesh, these sums have 0.27 states per eV and atom at the Fermi level."]}, "run_times": {"this_property": ["r²SCAN single point with band energies, 5 runs (26 atoms, 5×5×5 k-mesh): from 17 s (bands at 16 k-points) to 2.0 min (bands at 320 k-points) on 16 vCPUs (AMD EPYC), summing to 5.2 min.", "BoltzTraP2, band interpolation and Boltzmann transport, 3 runs (26 atoms, 7 bands): from 6 s (35 irreducible k-points) to 8 s (72 irreducible k-points) on 4 vCPUs (Intel Xeon), summing to 22 s.", "Together these used 85 vCPU-minutes."]}}